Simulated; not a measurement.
{"formula": "Rb4MgCdPb2", "space_group": "C2/m", "property": "relaxed structure and formation energy", "method": {"name": "r²SCAN", "program": "our DFT code", "known_error": "On alloys and other crystals with few anions or none in our tests, it missed measured formation enthalpies by 0.05 eV per atom and volumes by 1.5% on average. Its competing phases and elements may have used any of our builds. Put on one zero, their energies agreed within 0.13 meV per atom in nine of ten, but about one magnetic run in fifty ended in another state."}, "notes": ["A learned potential took the relaxation's first steps, and DFT finished it. No distortion of lower symmetry was looked for, except any that an order of spins or orbitals brings, so the crystal may be unstable against one.", "The values with spin–orbit coupling rest on a further run, with no atom moved. All the others leave it out. In our tests on six compounds, our DFT code and VASP differed by 0.01 eV per atom on average in the coupling's effect on the formation energy.", "The hull is built from a list of measured and predicted phases of these elements, in the same method. Most of those were relaxed by a learned potential and then loosely by DFT, which in a few left the potential's cell as it was.", "Without spin–orbit coupling, which lowers free atoms of Tl, Pb, Bi and Po, the cohesive energy is too high.", "Our list of phases has no other structure of this formula, so none was compared.", "Without spin–orbit coupling, the gap in r²SCAN of a compound of Pb, Bi or Po can be far wider than the real one, as it is in PbTe and Bi₂Te₃."], "caution": "Some of these results are doubtful; see the notes after them.", "values": {"formation_energy_eV_per_atom": -0.246, "energy_above_hull_meV_per_atom": 0, "cohesive_energy_eV_per_atom": 1.67, "band_gap_eV": 0.26, "gap_is_direct": false, "least_direct_gap_eV": 0.48, "density_g_per_cm3": 4.26, "volume_Å3_per_atom": 43.5, "magnetic_order": "none", "formation_energy_with_spin_orbit_eV_per_atom": -0.264, "band_gap_with_spin_orbit_eV": 0.21, "least_direct_gap_with_spin_orbit_eV": 0.53, "dimensions_of_bonding": 3, "is_polar": false, "nearest_neighbours_Å": {"Mg–Pb": 2.84, "Cd–Pb": 2.85, "Rb–Pb": 3.95}, "neighbours": {"Rb": "4 Pb at 3.95 to 4.01 Å, 7 Rb at 3.96 to 4.84 Å, 2 Cd at 4.12 and 4.34 Å and 2 Mg at 4.14 and 4.36 Å", "Mg": "2 Pb at 2.84 Å (180° apart), 2 Cd at 3.36 Å and 8 Rb (4 at 4.14 and 4 at 4.36 Å)", "Cd": "2 Pb at 2.85 Å (180° apart), 2 Mg at 3.36 Å and 8 Rb (4 at 4.12 and 4 at 4.34 Å)", "Pb": "1 Mg at 2.84 Å, 1 Cd at 2.85 Å and 8 Rb at 3.95 to 4.01 Å"}, "lowest_mixture_of_other_formulas": [{"formula": "Rb2CdPb", "space_group": "Cmcm", "share_of_atoms": 0.5, "formation_energy_eV_per_atom": -0.262, "structure_is_by_analogy": true}, {"formula": "Rb2MgPb", "space_group": "Cmcm", "share_of_atoms": 0.5, "formation_energy_eV_per_atom": -0.227, "structure_is_from": "OQMD"}], "energy_above_that_mixture_meV_per_atom": -1}, "structure": {"cell": {"a": 8.952, "b": 11.587, "c": 6.71, "beta": 89.97}, "sites": [["Rb", "8j", 0.1413, 0.3292, 0.2537], ["Mg", "2a", 0, 0, 0], ["Cd", "2c", 0, 0, 0.5], ["Pb", "4i", 0.2567, 0, 0.2473]], "relaxed_in": "r²SCAN", "before_relaxation": {"source": "a calculated one from the Open Quantum Materials Database", "space_group": "C2/m", "cell": {"a": 8.959, "b": 11.596, "c": 6.776, "beta": 90.11}, "sites": [["Rb", "8j", 0.145, 0.3274, 0.2532], ["Mg", "2a", 0, 0, 0], ["Cd", "2c", 0, 0, 0.5], ["Pb", "4i", 0.2606, 0, 0.2463]]}}, "notes_on_the_results": {"notes": ["With a gap as narrow as this crystal's, r²SCAN can put the wrong valley lowest, as it does in Ge.", "The formation energy is relative to bcc Rb, hcp Mg, hcp Cd and fcc Pb.", "No moments survive from a start with parallel spins.", "The band gap is indirect, from the zone-boundary point k = (0, 1, 0) to Γ. The least direct gap lies at Γ. Here k is in the reciprocal axes of the conventional cell.", "Spin–orbit coupling changes the gap by at most a third, and on average narrows the direct gaps by under a third of the least one, so the bands are taken not to be inverted by it."]}, "run_times": {"relaxation_and_ground_state": ["The learned potential PET-MAD, first guess at the structure, which DFT may not use (8 atoms): 11 s on 4 vCPUs (AMD EPYC).", "Our DFT code, r²SCAN single point, 5 runs (8 atoms): from 7 s (36 k-points, light settings) to 35 s (192 k-points) on 4 vCPUs (Intel Xeon), summing to 75 s.", "Our DFT code, r²SCAN relaxation, 2 runs (8 atoms): 7 s (60 k-points, 6 steps) and 11 s (144 k-points, 2 steps) on 16 vCPUs.", "Our DFT code, r²SCAN single point with band energies (8 atoms, 75 k-points, bands at 127 k-points): 11 s on 16 vCPUs (AMD EPYC).", "Our DFT code, r²SCAN single point with band energies (8 atoms, 75 k-points, bands at 30 k-points): 19 s on 4 vCPUs (Intel Xeon).", "Our DFT code, r²SCAN+SOC single point with band energies, 2 runs (8 atoms, 36 k-points): 8 s (with a search for the band edges over many further k-points) and 9 s (bands at 12 k-points) on 16 vCPUs (AMD EPYC).", "Together these used 19 vCPU-minutes."]}}